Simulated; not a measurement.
{"formula": "MnScBr6", "space_group": "C2/m", "property": "band gap", "method": {"name": "HSE06, without phonons or spin–orbit coupling", "program": "dft", "known_error": "We have no test on such magnets, and in our tests on 44 magnetic insulators of 3d metals HSE06 missed the measured gap by 0.7 eV on average."}, "notes": ["The least direct gap is taken within one spin.", "HSE06's band edges were sought on its k-mesh, at points where the ground state's bands lie at or near their edges, and where its own levels pointed to a narrower gap. So a place that symmetry doesn't fix is usually taken from those bands, and is only rough.", "HSE06 can hold up moments and open a false gap in a compound that is really a metal, as many with one d electron or a mixed valence are.", "Coordinates of k are in the reciprocal axes of the conventional cell.", "The remaining notes are on the crystal's structure and ground state.", "r²SCAN+U+rVV10 can choose the wrong magnetic order, or give one to a crystal that really has none."], "caution": "The crystal's structure or ground state is in some doubt; see the notes after the results.", "values": {"band_gap_eV": 0.48, "gap_type": "between opposite spins", "valence_top_at": "zone-boundary point k = (0, 1, 0)", "conduction_bottom_at": "near k = (0.08, 0.67, 0.42)", "least_direct_gap_eV": 0.88, "least_direct_gap_at": "near k = (0, 0.33, 0)", "sizes_of_the_largest_moments_within_atomic_spheres_μB": {"Mn": 4.02}}, "structure": {"cell": {"a": 6.529, "b": 11.209, "c": 6.543, "beta": 110.21}, "sites": [["Mn", "2a", 0, 0, 0], ["Sc", "2d", 0, 0.5, 0.5], ["Br", "4i", 0.2624, 0, 0.7444], ["Br", "8j", 0.2309, 0.1596, 0.2377]], "relaxed_in": "r²SCAN+U+rVV10 (U = 1.7 eV on Mn)", "starting_structure": "a calculated one from the Alexandria database"}, "ground_state": {"method": "r²SCAN+U+rVV10", "program": "dft", "energy_above_hull_meV_per_atom": 102, "band_gap_eV": 0.0, "magnetic_order": "ferromagnetic", "kind_of_order_is_decided_in_this_method": false}, "notes_on_the_results": {"notes": ["The valence top is in the minority spin, and the conduction bottom in the other.", "The remaining notes are on the crystal's structure and ground state.", "The magnetic order is undecided, since the lowest states are too close to rank with confidence.", "The crystal comes out as a metal with its U, which suits insulators: a U favours moments, and an order of charges or orbitals that would open a gap can be missed."]}, "run_times": {"this_property": ["HSE06 single point with band energies, 3 runs (8 atoms, 64 k-points, spin-polarised): from 41 s to 52 s (both of those: bands at 5 k-points) on 16 vCPUs (Intel Xeon), summing to 2.3 min.", "PBEsol+U single point, 2 runs (8 atoms, 18 k-points, spin-polarised): 3 to 4 s each on 4 vCPUs (AMD EPYC).", "PBEsol+U search for the lowest filling of the orbitals (8 atoms, 18 k-points, spin-polarised, light settings): 2 s on 4 vCPUs (AMD EPYC).", "Together these used 38 vCPU-minutes."]}}